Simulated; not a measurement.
{"formula": "Cu3RuF8", "space_group": "C2", "property": "relaxed structure and formation energy", "method": {"name": "r²SCAN", "program": "dft", "known_error": "On oxides and halides in our tests, it missed measured formation enthalpies by 0.07 eV per atom and volumes by 1% on average. Its competing phases and elements may have used any of our builds. Put on one zero, their energies agreed within 0.13 meV per atom in nine of ten, but about one magnetic run in fifty ended in another state."}, "notes": ["A learned potential took the relaxation's first steps, and DFT finished it. No distortion of lower symmetry was looked for, except any that an order of spins or orbitals brings, so the crystal may be unstable against one.", "The hull is built from a list of measured and predicted phases of these elements, in the same method. Most of those were relaxed by a learned potential and then loosely by DFT, which in a few left the potential's cell as it was.", "In our tests the cohesive energies of 22 transition metals missed by 0.4 eV per atom on average, and a compound carries its elements' errors in proportion.", "A label such as Cu1 counts that element's sites, in the structure's order.", "The formation energy is relative to fcc Cu, hcp Ru and F₂ molecules.", "Our list of phases has no other structure of this formula, so none was compared.", "Without a U, r²SCAN can turn an insulating oxide or halide with moments into a metal.", "The calculation leaves out spin–orbit coupling, which is strong on Ru, and can change or remove the moments, and with them the order and any gap.", "r²SCAN can give a metal moments that are too large, or that the real one lacks, and can choose the wrong order."], "caution": "Some of these results are doubtful; see the notes after them.", "values": {"formation_energy_eV_per_atom": -1.658, "energy_above_hull_meV_per_atom": 133, "cohesive_energy_eV_per_atom": 3.74, "band_gap_eV": 0.0, "states_at_fermi_level_per_eV_per_atom": 0.18, "unenhanced_sommerfeld_coefficient_mJ_per_K2_per_mol_of_atoms": 0.43, "density_g_per_cm3": 4.64, "volume_Å3_per_atom": 13.24, "magnetic_order": "ferromagnetic", "kind_of_order_is_decided_in_this_method": false, "net_moment_μB_per_formula_unit": 3.0, "dimensions_of_bonding": 3, "is_polar": true, "nearest_neighbours_Å": {"Cu–F": 1.92, "Ru–F": 1.96}, "neighbours": {"Cu1": "6 F (4 at 1.92 to 1.96 and 2 at 2.29 Å) [CuF₆ octahedron, uneven bonds, angles 79 to 102°]", "Cu2": "6 F at 2.00 to 2.43 Å [CuF₆ octahedron, uneven bonds, angles 73 to 112°]", "Ru": "6 F at 1.96 to 2.02 Å [RuF₆ octahedron, angles 85 to 96°]", "F1": "3 Cu (1 at 1.93 and 2 at 2.06 Å)", "F2": "3 Cu (1 at 1.96 and 2 at 2.00 Å)", "F3, F4 and F5": "1 Ru at 1.96 to 2.00 Å and 2 Cu at 2.06 to 2.29 Å", "F6": "2 Cu at 1.92 and 2.43 Å and 1 Ru at 2.02 Å"}, "shortest_distances_of_other_pairs_Å": {"Cu–Ru": 3.09, "Cu–Cu": 3.09}, "lowest_mixture_of_other_formulas": [{"formula": "CuF2", "space_group": "P2_1/c", "share_of_atoms": 0.625, "formation_energy_eV_per_atom": -1.833, "structure_is_from": "the Materials Project"}, {"formula": "CuRuF6", "space_group": "P-1", "share_of_atoms": 0.333, "formation_energy_eV_per_atom": -1.937, "structure_is_from": "OQMD"}, {"formula": "Ru", "share_of_atoms": 0.042}], "energy_above_that_mixture_meV_per_atom": 133}, "structure": {"cell": {"a": 5.305, "b": 9.711, "c": 6.181, "beta": 93.84}, "sites": [["Cu", "2a", 0, 0, 0], ["Cu", "4c", 0.2375, 0.253, 0.763], ["Ru", "2b", 0, 0.991, 0.5], ["F", "2a", 0, 0.1986, 0], ["F", "2a", 0, 0.7979, 0], ["F", "2b", 0, 0.1967, 0.5], ["F", "2b", 0, 0.7875, 0.5], ["F", "4c", 0.228, 0.4766, 0.6983], ["F", "4c", 0.2301, 0.0025, 0.7729]], "relaxed_in": "r²SCAN", "before_relaxation": {"source": "a calculated one from the Alexandria database", "space_group": "C222", "cell": {"a": 5.445, "b": 9.642, "c": 6.41}, "sites": [["Cu", "2a", 0, 0, 0], ["Cu", "4k", 0.25, 0.25, 0.766], ["Ru", "2d", 0, 0, 0.5], ["F", "4g", 0, 0.2022, 0], ["F", "4h", 0, 0.2074, 0.5], ["F", "8l", 0.2437, 0.0148, 0.7287]]}}, "notes_on_the_results": {"notes": ["The states at the Fermi level are averaged over about 0.1 eV. Its bands overlap so little that this average may be what gives it most of them, so they and the Sommerfeld coefficient are only rough.", "The crystal's relaxation began in space group C222 with 12 atoms in the primitive cell, and didn't keep that symmetry.", "Through its 6 F, Cu1 shares edges with 4 Cu and 2 Ru. Through its 6 F, Cu2 shares edges with 2 Cu and 2 Ru, and corners with 4 Cu (Cu–F–Cu 149 to 163°). Through its 6 F, Ru shares edges with 6 Cu.", "The magnetic order is undecided, since the lowest states are too close to rank with confidence.", "Any gap is under 0.05 eV, as the valence and conduction bands touch or nearly do."]}, "run_times": {"relaxation_and_ground_state": ["The learned potential PET-MAD, first guess at the structure, which DFT may not use (12 atoms): 15 s on 4 vCPUs (AMD EPYC).", "r²SCAN single point, 8 runs (12 atoms): from 15 s (180 k-points, light settings) to 29 s (216 k-points, spin-polarised, light settings) on 4 vCPUs (AMD EPYC), summing to 3.1 min.", "r²SCAN single point, 21 runs (spin-polarised): from 13 s (24 atoms, 90 k-points, light settings) to 72 s (24 atoms, 288 k-points) on 16 vCPUs, summing to 11 min.", "r²SCAN relaxation, 3 runs (spin-polarised): from 27 s (12 atoms, 240 k-points, 7 steps) to 3.8 min (24 atoms, 288 k-points, 17 steps) on 16 vCPUs (AMD EPYC), summing to 5.4 min.", "r²SCAN single point with band energies, 4 runs (12 atoms, 600 k-points, spin-polarised): from 44 s (bands at 39 k-points) to 1.7 min (bands at 416 k-points) on 16 vCPUs (AMD EPYC), summing to 4.2 min.", "Together these used 5.8 vCPU-hours."]}}